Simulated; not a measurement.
{"formula": "Ba2CeInSe5", "space_group": "Cmc2_1", "property": "relaxed structure and formation energy", "method": {"name": "r²SCAN+rVV10", "program": "dft", "known_error": "On compounds with a large volume per atom in our tests, it missed measured formation enthalpies by 0.06 eV per atom and volumes by 1.7% on average. Its competing phases and elements may have used any of our builds. Put on one zero, their energies agreed within 0.13 meV per atom in nine of ten, but about one magnetic run in fifty ended in another state."}, "notes": ["The hull is built from a list of measured and predicted phases of these elements, in the same method. Most of those were relaxed by a learned potential and then loosely by DFT, which in a few left the potential's cell as it was.", "A label such as Ba1 counts that element's sites, in the structure's order.", "The formation energy is relative to bcc Ba, fcc Ce, fcc In and trigonal Se.", "Our list of phases has no other structure of this formula, so none was compared.", "r²SCAN leaves the 4f electron of trivalent Ce at the Fermi level, which can make an insulator a metal. A partly filled 4f shell has several states in r²SCAN, and a calculation can end in one that is up to 0.1 eV per atom above the lowest.", "Beside the open 4f shell of trivalent Ce, Eu or Yb, the gap in r²SCAN+rVV10 usually opens at the 4f levels, and was 4 to 8 times too narrow in our tests on five oxides.", "r²SCAN+rVV10 can choose the wrong magnetic order, or give one to a crystal that really has none.", "The moment on Ce is the spin alone, without the orbital moment, which opposes the spin and is usually larger."], "caution": "Some of these results are doubtful; see the notes after them.", "values": {"formation_energy_eV_per_atom": -1.925, "energy_above_hull_meV_per_atom": 0, "cohesive_energy_eV_per_atom": 4.7, "band_gap_eV": 0.12, "gap_is_direct": false, "least_direct_gap_eV": 0.19, "density_g_per_cm3": 5.57, "volume_Å3_per_atom": 30.61, "magnetic_order": "ferromagnetic", "kind_of_order_is_decided_in_this_method": false, "net_moment_μB_per_formula_unit": 1.0, "dimensions_of_bonding": 3, "is_polar": true, "nearest_neighbours_Å": {"In–Se": 2.53, "Ce–Se": 2.87, "Ba–Se": 3.28}, "neighbours": {"Ba1 and Ba2": "8 Se at 3.28 to 3.92 Å [more Se from 4.54 Å]", "Ce": "6 Se at 2.87 to 3.13 Å [CeSe₆ octahedron, angles 85 to 96°]", "In": "4 Se (1 at 2.53, 2 at 2.64 and 1 at 2.71 Å) [InSe₄, with angles of 94, 103, 111 and 120°]", "Se1": "2 In at 2.64 Å (111° apart), 1 Ce at 3.13 Å and 2 Ba at 3.54 and 3.92 Å", "Se2": "2 Ce at 2.93 Å (96° apart) and 3 Ba (2 at 3.33 and 1 at 3.34 Å)", "Se3": "1 In at 2.71 Å, 2 Ce at 3.03 Å and 3 Ba (2 at 3.51 and 1 at 3.60 Å)", "Se4": "1 Ce at 2.87 Å and 4 Ba (2 at 3.28 and 2 at 3.29 Å)", "Se5": "1 In at 2.53 Å and 4 Ba (2 at 3.28 and 2 at 3.35 Å)"}, "shortest_distances_of_other_pairs_Å": {"Ce–In": 3.88}, "lowest_mixture_of_other_formulas": [{"formula": "Ba2In2Se5", "space_group": "Pbca", "share_of_atoms": 0.5, "formation_energy_eV_per_atom": -1.519, "structure_is_from": "the Materials Project"}, {"formula": "BaCe2Se4", "space_group": "Pnma", "share_of_atoms": 0.389, "formation_energy_eV_per_atom": -2.292, "structure_is_by_analogy": true}, {"formula": "BaSe", "space_group": "Fm-3m", "share_of_atoms": 0.111, "formation_energy_eV_per_atom": -2.395, "structure_is_from": "the Materials Project"}], "energy_above_that_mixture_meV_per_atom": -8}, "structure": {"cell": {"a": 4.354, "b": 18.991, "c": 13.326}, "sites": [["Ba", "4a", 0, 0.1154, 0], ["Ba", "4a", 0, 0.1296, 0.3654], ["Ce", "4a", 0, 0.2095, 0.664], ["In", "4a", 0, 0.4494, 0.2452], ["Se", "4a", 0, 0.0458, 0.6338], ["Se", "4a", 0, 0.2911, 0.0171], ["Se", "4a", 0, 0.316, 0.3177], ["Se", "4a", 0, 0.3601, 0.6804], ["Se", "4a", 0, 0.4945, 0.9173]], "relaxed_in": "r²SCAN+rVV10", "before_relaxation": {"source": "a calculated one from the Alexandria database", "space_group": "Cmc2_1", "cell": {"a": 4.418, "b": 19.271, "c": 13.436}, "sites": [["Ba", "4a", 0, 0.1156, 0], ["Ba", "4a", 0, 0.1289, 0.3662], ["Ce", "4a", 0, 0.2093, 0.664], ["In", "4a", 0, 0.4477, 0.2406], ["Se", "4a", 0, 0.0489, 0.6292], ["Se", "4a", 0, 0.2905, 0.0195], ["Se", "4a", 0, 0.3143, 0.3149], ["Se", "4a", 0, 0.3574, 0.6803], ["Se", "4a", 0, 0.4961, 0.9142]]}}, "notes_on_the_results": {"notes": ["DFT reaches this structure both by itself and after a learned potential has taken the relaxation's first steps. No distortion of lower symmetry was looked for, except any that an order of spins or orbitals brings, so the crystal may be unstable against one.", "Another state ties with parallel spins, which are shown by convention.", "Through its 8 Se, Ba1 shares faces with 3 Ba, edges with 3 Ba, 3 Ce and 2 In, and corners with 4 Ba, 3 Ce and 2 In. Through its 8 Se, Ba2 shares faces with 3 Ba and 1 Ce, edges with 3 Ba and 2 Ce, and corners with 4 Ba, 2 Ce and 5 In. Through its 6 Se, Ce shares a face with 1 Ba, edges with 5 Ba, 2 Ce and 2 In, and corners with 5 Ba. Through its 4 Se, In shares edges with 2 Ba and 2 Ce, and corners with 7 Ba and 2 In (In–Se–In 111°).", "The relaxed crystal is itself among the listed phases, one from Alexandria.", "The magnetic order is undecided, since the lowest states are too close to rank with confidence.", "The band gap runs from the top of the valence bands at the zone-boundary point k = (0.5, 0.5, 0) in the majority spin to the bottom of the conduction bands at Γ in the other. The least direct gap within one spin lies at Γ. Here k is in the reciprocal axes of the conventional cell."]}, "run_times": {"relaxation_and_ground_state": ["The learned potential PET-MAD, first guess at the structure, which DFT may not use (18 atoms): 17 s on 4 vCPUs (Intel Xeon).", "r²SCAN+rVV10 single point, 9 runs (spin-polarised): from 69 s (18 atoms, 48 k-points, light settings) to 16 min (36 atoms, 24 k-points, light settings) on 16 vCPUs, summing to 43 min.", "r²SCAN+rVV10 single point, 2 runs (18 atoms, spin-polarised): 3.1 min (24 k-points, light settings) and 8.9 min (20 k-points) on 4 vCPUs (Intel Xeon).", "r²SCAN+rVV10 relaxation, 2 runs (18 atoms, spin-polarised): 4.7 min (24 k-points, 5 steps) and 14 min (80 k-points, 9 steps) on 16 vCPUs (Intel Xeon).", "r²SCAN+rVV10 single point (18 atoms, 24 k-points, light settings): 23 s on 4 vCPUs (Intel Xeon).", "r²SCAN+rVV10 single point, 2 runs (36 atoms, spin-polarised): 29 s (12 k-points, light settings) and 92 s (40 k-points) on 16 vCPUs (Intel Xeon).", "r²SCAN+rVV10 single point with band energies, 2 runs (18 atoms, 80 k-points, spin-polarised): 4.9 min (bands at 10 k-points) and 8.9 min (bands at 50 k-points) on 16 vCPUs (Intel Xeon).", "Together these used 21 vCPU-hours."]}}